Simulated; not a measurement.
{"formula": "C20H11N3", "space_group": "P-1", "property": "orbital make-up of the electronic states", "method": {"name": "r²SCAN+rVV10, with Löwdin's projections of the states", "program": "our DFT code", "known_error": "In our tests on 61 crystals, our DFT code and VASP agreed within 0.05 eV on a centre and 1 point on a share nine times in ten, but another choice of orbitals often changes a share by 10 to 60% of itself, and typically moves a centre by 0.1 eV, or by 0.3 for an early metal's d and 0.7 for a metal's p."}, "notes": ["Our DFT code projects the states on free atoms' orbitals, made orthogonal by Löwdin's method, and our own script averages over energy, so counts and shares are approximate.", "A shell's centre is the mean energy of the middle 80% of its filled states, over all its element's atoms, and its marks are the means around their 10% and 90% points. Its count includes its share of the bonds, so a formally empty shell has one too.", "Energies are from the valence-band top, and states are counted down to −12 eV. A shell may have gaps between its marks, so its centre is a mean and needn't be a level. Weight in a distant band can pull a mark far out, and the centre too.", "The shares of the highest filled and the lowest empty state are means over any states that are degenerate with them. Those within 0.3 eV can differ, since a flatter band nearby can outweigh that state.", "The rest of the states lies in shells that aren't named, such as most elements' outer s, or in no orbital, as between the atoms."], "caution": "Some of these results are doubtful; see the notes after them.", "structure": {"cell": {"a": 7.316, "b": 9.207, "c": 10.521, "alpha": 75.9, "beta": 74.78, "gamma": 81.16}, "sites": [["C", "2i", 0.1066, 0.4385, 0.1857], ["C", "2i", 0.1583, 0.6225, 0.2945], ["C", "2i", 0.1693, 0.7592, 0.4591], ["C", "2i", 0.1862, 0.5728, 0.1769], ["C", "2i", 0.1905, 0.0816, 0.8369], ["C", "2i", 0.1976, 0.1673, 0.9258], ["C", "2i", 0.2087, 0.7531, 0.3217], ["C", "2i", 0.2106, 0.8847, 0.4917], ["C", "2i", 0.243, 0.0581, 0.5983], ["C", "2i", 0.2437, 0.1386, 0.6969], ["C", "2i", 0.259, 0.3122, 0.8774], ["C", "2i", 0.2868, 0.0075, 0.3904], ["C", "2i", 0.2869, 0.641, 0.0467], ["C", "2i", 0.2883, 0.8747, 0.2205], ["C", "2i", 0.3034, 0.287, 0.6471], ["C", "2i", 0.3051, 0.118, 0.4589], ["C", "2i", 0.3097, 0.3709, 0.7412], ["C", "2i", 0.3259, 1.0006, 0.2541], ["C", "2i", 0.3585, 0.347, 0.5057], ["C", "2i", 0.3638, 0.2643, 0.4128], ["H", "2i", 0.0836, 0.5472, 0.3827], ["H", "2i", 0.1074, 0.6671, 0.5364], ["H", "2i", 0.1261, 0.8502, 0.7038], ["H", "2i", 0.1472, 0.9684, 0.8747], ["H", "2i", 0.1571, 0.1236, 0.0335], ["H", "2i", 0.2663, 0.3781, 0.9478], ["H", "2i", 0.3188, 0.8688, 0.1155], ["H", "2i", 0.354, 0.484, 0.7049], ["H", "2i", 0.3863, 0.0933, 0.1766], ["H", "2i", 0.3985, 0.461, 0.473], ["H", "2i", 0.4129, 0.3086, 0.3056], ["N", "2i", 0.0383, 0.3292, 0.1969], ["N", "2i", 0.1878, 0.9177, 0.6161], ["N", "2i", 0.3705, 0.6905, 0.9386]], "relaxed_in": "r²SCAN+rVV10", "starting_structure": "a measured one from the Crystallography Open Database"}, "values": {"filled_shells": {"C 2p": {"electrons_per_atom": 2.7, "centre_eV": -5.37, "lower_mark_eV": -10.1, "upper_mark_eV": -1.6}, "H 1s": {"electrons_per_atom": 0.7, "centre_eV": -6.49, "lower_mark_eV": -10.4, "upper_mark_eV": -3.5}, "N 2p": {"electrons_per_atom": 3.6, "centre_eV": -4.8, "lower_mark_eV": -8.9, "upper_mark_eV": -2.3}}, "shares_within_0.3_eV_of_the_valence_band_top_percent": {"C 2p": 87, "N 2p": 12, "the rest": 1}, "shares_within_0.3_eV_of_the_conduction_band_bottom_percent": {"C 2p": 81, "N 2p": 17, "the rest": 2}, "shares_of_the_highest_filled_state_percent": {"C 2p": 87, "N 2p": 12, "the rest": 1}, "shares_of_the_lowest_empty_state_percent": {"C 2p": 80, "N 2p": 17, "the rest": 2}}, "ground_state": {"method": "r²SCAN+rVV10", "program": "our DFT code", "energy_above_hull_meV_per_atom": 233, "magnetic_order": "none"}, "notes_on_the_results": {"notes": ["What a shell has below the lowest energy that is counted, as in the 2s bands of N, O and F, is left out, so its count can be short. That limit may run through a band here, so the marks and centres of C 2p and H 1s may depend on it.", "The remaining notes are on the crystal's structure and ground state.", "In our tests on crystals of molecules, so narrow a gap in r²SCAN+rVV10 was typically 25 to 40% narrower than HSE06's, which may itself be too narrow."]}, "run_times": {"this_property": ["Our DFT code, r²SCAN+rVV10 single point with density of states (68 atoms, 36 k-points, 336-point k-mesh for the density of states): 1.8 min on 16 vCPUs (AMD EPYC)."]}}